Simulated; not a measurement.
{"formula": "BiCu2GaSe4", "space_group": "I-42m", "property": "refractive index and optical absorption", "method": {"name": "r²SCAN with spin–orbit coupling, by independent particles, with the shift that would give HSE06's gap without the coupling, and without excitons, local fields or phonons", "program": "dft", "known_error": "In our tests it missed 15 measured gaps of compounds of Tl, Pb or Bi by 0.4 eV on average, mostly too low, and eight refractive indices were 4% too high."}, "notes": ["Each transition is smeared by 0.1 eV, which limits how well an onset is placed.", "The remaining notes are on the crystal's structure and ground state.", "The ground state's two gaps alone don't show whether spin–orbit coupling has inverted the bands.", "r²SCAN+rVV10 puts Cu's and Ag's filled d levels too high, so such a compound's gap is typically 0.6 to 1.1 eV too narrow, and can close.", "With spin–orbit coupling a gap in r²SCAN+rVV10 is usually too narrow, unless the bands are inverted, so it needn't be nearer the real one than the gap without."], "caution": "Some of these results are doubtful; see the notes after them.", "values": {"refractive_index_at_long_wavelengths": 3.29, "electronic_permittivity": 10.8, "refractive_index_at_589_nm": 3.13, "refractive_index_at_589_nm_by_polarisation": {"across c": 2.93, "along c": 3.55}, "birefringence_at_long_wavelengths": 0.216, "birefringence_at_589_nm": 0.621, "abbe_number": null, "onset_of_direct_absorption_at_1_per_μm_eV": 1.29, "onset_above_band_gap_eV": 0.75, "onset_of_direct_absorption_at_10_per_μm_eV": 1.62, "direct_absorption_at_589_nm_per_μm": 24, "efficiency_of_an_ideal_solar_cell_0.5_μm_thick_by_direct_absorption_percent": 8.8}, "structure": {"cell": {"a": 5.908, "c": 11.109}, "sites": [["Bi", "2a", 0, 0, 0], ["Cu", "4d", 0, 0.5, 0.25], ["Ga", "2b", 0, 0, 0.5], ["Se", "8i", 0.2191, 0.2191, 0.3574]], "relaxed_in": "r²SCAN+rVV10", "starting_structure": "a calculated one from the Alexandria database"}, "ground_state": {"method": "r²SCAN+rVV10", "program": "dft", "energy_above_hull_meV_per_atom": 89, "magnetic_order": "none"}, "notes_on_the_results": {"notes": ["Every transition is moved up by 0.71 eV, which without the coupling would make the least direct gap 1.58 eV, as in HSE06. The coupling narrows r²SCAN's least direct gap by 0.28 eV, to 0.58 eV, which the shift makes 1.29 eV. It narrows r²SCAN's band gap by 0.27 eV, and the same change turns the 0.82 eV in HSE06 into 0.54 eV.", "Up to 8 eV, the mean ε₂, smoothed by 0.1 eV, has 5 peaks, of which the lowest in energy and the most prominent are 10 at 1.9 eV, 8.4 at 2.9 eV, 8.7 at 3.8 eV and 9.3 at 4.9 eV.", "Light of 589 nm lies above the direct gap, so the index there is the real part of a complex one, which we haven't tested and which can change fast with the wavelength. The mean index doesn't rise from 656 nm to 486, where it is 3.54 and 3.25, so it has no Abbe number.", "Sunlight (AM1.5G) offers 65.2 mA/cm² above the band gap of 0.54 eV, of which a film 500 nm thick on a mirror, with no reflection at its front, absorbs 35.9 by direct transitions. With only the radiative loss of a perfect absorber with that gap, a film's efficiency would be 8.8%. With so indirect a gap a real film also absorbs with a phonon's help, as silicon does, and could be far more efficient. That is as uncertain as the absorption near the edge.", "Without the coupling, by the same functional and shift, absorption would reach 1 per μm at 1.66 eV, which is 0.84 eV above its band gap of 0.82 eV; at 589 nm the absorption would be 7.6 per μm and the index 3.82; a film's efficiency would be 11.4%.", "The shift exceeds the unshifted direct gap with the coupling, so the strength of the absorption near the edge is uncertain.", "HSE06's own gap with the coupling is 0.44 eV, where this spectrum takes 0.54."]}, "run_times": {"this_property": ["r²SCAN single point, 2 runs (8 atoms): 7 s (75 k-points) and 13 s (200 k-points) on 4 vCPUs (AMD EPYC).", "r²SCAN single point with band energies, 2 runs (8 atoms, 147 k-points): 14 s (bands at 18 k-points) and 26 s (bands at 70 k-points) on 4 vCPUs (AMD EPYC).", "HSE06 single point with band energies (8 atoms, 75 k-points, bands at 6 k-points): 27 s on 16 vCPUs (AMD EPYC).", "HSE06 single point (8 atoms, 75 k-points): 20 s on 16 vCPUs (AMD EPYC).", "r²SCAN+SOC single point with band energies (8 atoms, 75 k-points, with a search for the band edges over many further k-points): 22 s on 16 vCPUs (AMD EPYC).", "r²SCAN+SOC ground state and band symmetries (8 atoms, 6×6×6 k-mesh): 46 s on 16 vCPUs (AMD EPYC).", "r²SCAN+SOC single point with independent-particle optics (8 atoms, 147 k-points, 9,408-point k-mesh for the optics, 204 bands): 13 min on 16 vCPUs (AMD EPYC).", "r²SCAN single point with independent-particle optics (8 atoms, 147 k-points, 9,408-point k-mesh for the optics, 102 bands): 2.2 min on 16 vCPUs (AMD EPYC).", "r²SCAN single point with independent-particle optics (8 atoms, 200 k-points, 100-point k-mesh for the optics, 102 bands, k·p interpolation between the k-points): 42 s on 4 vCPUs (AMD EPYC).", "Together these used 4.7 vCPU-hours."]}}